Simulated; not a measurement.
{"formula": "BaS2", "space_group": "C2/c", "property": "Raman spectrum", "method": {"name": "harmonic modes at Γ, from force constants by displacements in r²SCAN+rVV10, and Born charges and Raman tensors by perturbation theory in r²SCAN, with Placzek's formula for a powder's areas at 532 nm and 300 K, off resonance", "program": "The DFT code, with our own scripts for the modes, their symmetries and their areas", "known_error": "In our tests on 40 insulators, half of 110 measured Raman lines were met within 1.4%, and nine in ten within 7%; the line of largest area was the one that is measured strongest in 8 of 10 crystals (whose spectra we took from memory), and no efficiency was set against a measured one."}, "notes": ["Strongest means of largest area. Widths aren't calculated, and a narrow line may stand taller.", "Only a few kinds of bond are examined in naming a mode's motion, so it may also stretch others.", "The remaining notes are on the crystal's structure and ground state.", "The gap in r²SCAN+rVV10 is typically 20 to 30% too narrow, by our tests."], "caution": "Some of these results are doubtful; see the notes after them.", "values": {"lines_allowed_by_symmetry": 9, "strongest_line_cm-1": 471, "strongest_line_percent_of_area": 51, "strongest_line_efficiency_1e-9_per_cm_per_sr": 3400, "total_efficiency_1e-9_per_cm_per_sr": 6700, "lines": [{"frequency_cm-1": 69, "symmetry": "Bg", "area_percent_of_strongest": 1, "kinetic_energy_and_motion": "Ba 91%"}, {"frequency_cm-1": 83, "symmetry": "Ag", "area_percent_of_strongest": 2, "kinetic_energy_and_motion": "Ba 99%"}, {"frequency_cm-1": 133, "symmetry": "Bg", "area_percent_of_strongest": "<1", "kinetic_energy_and_motion": "Ba 95%"}, {"frequency_cm-1": 168, "symmetry": "Bg", "area_percent_of_strongest": 5, "kinetic_energy_and_motion": "S 96%; turns S₂ groups"}, {"frequency_cm-1": 174, "symmetry": "Ag", "area_percent_of_strongest": 5, "kinetic_energy_and_motion": "S 100%; turns S₂ groups"}, {"frequency_cm-1": 180, "symmetry": "Bg", "area_percent_of_strongest": 1, "kinetic_energy_and_motion": "S 91%; turns S₂ groups"}, {"frequency_cm-1": 188, "symmetry": "Ag", "area_percent_of_strongest": 33, "kinetic_energy_and_motion": "S 100%; turns S₂ groups"}, {"frequency_cm-1": 470, "symmetry": "Bg", "area_percent_of_strongest": 49, "kinetic_energy_and_motion": "S 100%; stretches S–S"}, {"frequency_cm-1": 471, "symmetry": "Ag", "area_percent_of_strongest": 100, "kinetic_energy_and_motion": "S 100%; stretches S–S"}], "optical_modes_by_where_symmetry_allows_them": {"Raman": "4Ag + 5Bg", "infrared": "3Au + 3Bu"}, "mean_electronic_permittivity": 4.71}, "structure": {"cell": {"a": 9.302, "b": 4.739, "c": 9.03, "beta": 118.32}, "sites": [["Ba", "4e", 0, 0.1437, 0.25], ["S", "8f", 0.1612, 0.353, 0.0221]], "relaxed_in": "r²SCAN+rVV10", "starting_structure": "a measured one from the Crystallography Open Database"}, "ground_state": {"method": "r²SCAN+rVV10", "program": "dft", "energy_above_hull_meV_per_atom": 6, "magnetic_order": "none"}, "notes_on_the_results": {"notes": ["A spectrum might not resolve the strongest and the line at 469.6 cm⁻¹. As one line, they would have an efficiency of 5066 × 10⁻⁹ per cm and steradian, but only vibrations that symmetry makes equal count as one line here.", "In the vibration at 471 cm⁻¹, with the largest move of an atom taken as 0.1 Å, the first-order changes of length include +0.20 Å for S–S (2.11 Å long) and −0.06 to +0.03 Å for Ba–S (3.15 to 3.24 Å long, and changing most at 3.22).", "With a least direct gap of only 1.95 eV in r²SCAN+rVV10, the Raman strengths are rough, and in our test a gap of 1.2 eV gave ZnO the wrong strongest line. They grow fast as a gap narrows, so any error in the gap shows in them, and a laser of 2.33 eV that is near the real gap, or above it, gives other strengths, by resonance.", "A separate calculation of its harmonic spectrum, by frozen waves, found no imaginary mode at its own wavevectors.", "The remaining notes are on the crystal's structure and ground state.", "Learned potentials relaxed some other structures of this formula and put them higher, and DFT didn't calculate them, so one may still be lower."]}, "run_times": {"this_property": ["r²SCAN+rVV10 finite-difference Γ-point phonons with their ground state (6 atoms, 98 k-points): 25 s on 16 vCPUs (AMD EPYC).", "r²SCAN DFPT permittivity and Born charges with their ground state (6 atoms, 98 k-points, further k-points of its own for the field's response): 14 s on 16 vCPUs (AMD EPYC).", "r²SCAN DFPT Raman tensors and χ⁽²⁾ with their ground state (6 atoms, 75 k-points, 256-point k-mesh for the density and further k-points of its own for the field's response): 62 s on 16 vCPUs (AMD EPYC).", "Together these used 27 vCPU-minutes."]}}